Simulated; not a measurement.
{"formula": "Cu2ZnSiTe4", "space_group": "I-42m", "property": "point defect", "of": {"defect": "Zn on Cu's site"}, "method": {"name": "HSE06 supercell at one k-point, with the atoms relaxed from where r²SCAN+rVV10 left them after a search in PBEsol, and corrected for its size, with r²SCAN+rVV10's changes of energy in a larger supercell of 128 atoms", "program": "VASP 6.6.1, with our DFT code for the band gap and the permittivities, and pydefect 0.10.1 for the correction", "known_error": "This sort of defect wasn't checked systematically, but donors' levels deeper than 0.1 eV were 0.3 eV from measured ones on average, and anion vacancies' 0.5 eV; those tests had no larger supercell and no relaxation in the hybrid."}, "notes": ["Charges from +1 to −1 were calculated, in a supercell of 48 atoms whose images lie 11.1 Å apart. There, at one mean-value k-point, away from Γ, VASP relaxed eight defect structures with PBEsol, and then, with r²SCAN+rVV10, the best at each charge that the defect held. A relaxation stops, often at its first step in the second functional, once it is predicted to gain under 4 meV more in the first or 8 meV in the second, and that gain is counted. One that runs out of steps may have up to 50 meV left. The size correction (after Kumagai and Oba) uses a static permittivity of 12.6 to 12.7 by axis.", "Only the nearest neighbours are listed, so longer bonds may be left out.", "A shallow level's depth isn't the hybrid's own, since the model takes its mass and permittivity from the study in r²SCAN.", "The remaining notes are on the crystal's structure and ground state.", "r²SCAN+rVV10 puts Cu's and Ag's filled d levels too high, so such a compound's gap is typically 0.6 to 1.1 eV too narrow, and can close.", "With spin–orbit coupling a gap in r²SCAN+rVV10 is usually too narrow, so it needn't be nearer the real one than the gap without."], "caution": "Some of these results are doubtful; see the notes after them.", "structure": {"cell": {"a": 5.947, "c": 11.842}, "sites": [["Cu", "4d", 0, 0.5, 0.25], ["Zn", "2a", 0, 0, 0], ["Si", "2b", 0, 0, 0.5], ["Te", "8i", 0.2422, 0.2422, 0.3703]], "relaxed_in": "r²SCAN+rVV10", "starting_structure": "a calculated one from the Materials Project"}, "values": {"host_band_gap_eV": 1.14, "stable_charges": [1, 0], "further_charges_may_be_stable": true, "transition_levels": [{"charges": "+1/0", "above_valence_band_eV": 1.12, "below_conduction_band_eV": 0.02, "kind": "shallow donor"}]}, "ground_state": {"method": "r²SCAN+rVV10", "program": "our DFT code", "energy_above_hull_meV_per_atom": 11, "magnetic_order": "none"}, "notes_on_the_results": {"notes": ["VASP then relaxed the perfect cell and three of the defect's structures in HSE06, on the same lattice but without dispersion forces. The perfect cell's atoms moved by up to 0.03 Å, which gained 0.10 eV, and the defect's structures were given the same moves beforehand. The valence-band top is the perfect cell's highest level, moved by r²SCAN's step from its k-point to the true top. The gap of 1.14 eV is HSE06's by our DFT code on r²SCAN's structure, plus the 0.11 eV by which relaxing widened it at the cell's k-point. These values leave out spin–orbit coupling, which narrows the ground state's gap by 0.17 eV.", "With r²SCAN+rVV10, VASP also relaxed the states that are stable or nearly so in a larger supercell, of 128 atoms whose images lie 16.8 Å apart, and corrected them likewise. That changed their energies by +0.01 eV at +1 and −0.06 eV at 0. HSE06 wasn't run in that cell, and its energies at those charges are given the same changes.", "As the Fermi level rises through the gap, the defect's charge goes from +1 to 0. (+1/0) is shallow: no deeper state of its electron was found, and a hydrogen-like model with a calculated band mass of 0.22 free-electron masses binds it by roughly 0.019 eV. No negative state was found to be stable in the gap (though the crossing (+1/−1) lies only 0.30 eV inside the conduction band).", "Counting from the valence-band top, the study from r²SCAN+rVV10's energies, in HSE06's gap of 1.03 eV on r²SCAN's structure, has (+1/0) shallow, about 0.019 eV from the conduction-band bottom by a hydrogen-like model.", "At a charge of +1, it has 4 Te at 2.61 Å, where Cu had 4 Te at 2.55 Å.", "The defect's own relaxation in HSE06 gained 0.00 eV at +1, 0.01 eV at 0 and 0.06 eV at −1.", "At a charge of −1 the extra electrons spread widely from each of the search's usual starting structures that settled in PBEsol, whose conduction band lies too low. So four distorted starting structures were relaxed again at a k-point where that band lies 0.28 eV higher. None gave a settled structure with those electrons localised in the gap. A DX centre isn't ruled out."]}, "run_times": {"this_property": ["Our DFT code, r²SCAN single point, 2 runs (8 atoms): 11 s (200 k-points) and 14 s (75 k-points) on 4 vCPUs (Intel Xeon).", "Our DFT code, r²SCAN single point with band energies, 3 runs (8 atoms): from 9 s (5×5×5 k-mesh, bands at 4 k-points) to 24 s (147 k-points, bands at 70 k-points) on 4 vCPUs (Intel Xeon 6975P-C), summing to 44 s.", "Our DFT code, HSE06 single point with band energies (8 atoms, 75 k-points, bands at 3 k-points): 61 s on 16 vCPUs (AMD EPYC).", "Our DFT code, r²SCAN DFPT Γ-point phonons, permittivity and Born charges with their ground state (8 atoms, 200 k-points, further k-points of its own for the field's response): 5.5 min on 4 vCPUs (Intel Xeon Platinum 8488C).", "pydefect, finite-size charge corrections, 12 runs: 2 to 3 s each on 4 vCPUs, summing to 26 s.", "Its runs, timed or not, include those on the perfect crystal, and the semilocal search for the defect's structures."]}}